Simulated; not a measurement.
{"formula": "Ba8Rh3Ag", "space_group": "R-3m", "property": "one free layer's structure and bands, and the energy to peel it off the crystal", "method": {"name": "r²SCAN+rVV10", "program": "dft", "known_error": "In our tests its exfoliation energies lay within the wide scatter of measurements for three crystals and 35% under the one measurement for a fourth, and of gapless layers only graphene has been compared, whose work function it put 0.3 eV too low."}, "notes": ["The layer's values leave out spin–orbit coupling.", "The layer was relaxed with about 14 Å of vacuum between its images, keeping its symmetry, and wasn't tested for distortions or unstable vibrations. Its cell is converged to about 0.3% by its stress, with any steps made between relaxations in fixed cells.", "The space group and the ground state are the bulk crystal's, as are the sizes of the errors in the later notes, though their warnings about the method hold for the layer too."], "caution": "Some of these results are doubtful; see the notes after them.", "structure": {"free_layer": {"layer_group_in_its_standard_setting": "p-3m1", "cell": {"a": 9.107, "b": 9.107, "gamma": 120.0}, "columns": ["element", "x", "y", "height_Å"], "atoms": [["Ba", 0.177, 0.3539, -1.629], ["Ba", 0.177, 0.823, -1.629], ["Ba", 0.6461, 0.823, -1.629], ["Ba", 0.6667, 0.3333, -1.629], ["Ba", 0.3333, 0.6667, 1.629], ["Ba", 0.3539, 0.177, 1.629], ["Ba", 0.823, 0.177, 1.629], ["Ba", 0.823, 0.6461, 1.629], ["Rh", 0.0, 0.5, 0.0], ["Rh", 0.5, 0.0, 0.0], ["Rh", 0.5, 0.5, 0.0], ["Ag", 0.0, 0.0, 0.0]], "relaxed_in": "r²SCAN+rVV10"}, "bulk_crystal": {"cell": {"a": 9.149, "c": 21.214}, "sites": [["Ba", "6c", 0, 0, 0.2448], ["Ba", "18h", 0.1551, 0.8449, 0.09], ["Rh", "9d", 0.5, 0, 0.5], ["Ag", "3b", 0, 0, 0.5]], "relaxed_in": "r²SCAN+rVV10", "starting_structure": "a calculated one from the Alexandria database"}}, "values": {"exfoliation_energy_meV_per_Å2": 29.0, "exfoliation_energy_meV_per_atom": 175, "layer_band_gap_eV": 0.0, "layer_states_at_fermi_level_per_eV_per_atom": 0.5, "layer_work_function_eV": 2.23, "layer_magnetic_order": "none", "layer_thickness_between_outermost_nuclei_Å": 3.26, "layer_strain_when_freed_percent": -0.5, "layer_spacing_in_the_crystal_Å": 7.07, "shortest_contact_between_layers_Å": 4.54}, "ground_state": {"method": "r²SCAN+rVV10", "program": "dft", "energy_above_hull_meV_per_atom": 35, "magnetic_order": "none"}, "notes_on_the_results": {"notes": ["Those differ slightly, which adds to the error of any difference between the runs, and can by itself fail a check.", "The shortest contact between the crystal's layers is Ba–Ba, which may be partly a chemical bond, unlike those in the van der Waals crystals of our tests.", "The remaining notes are on the crystal's structure and ground state.", "No moments are counted, by the atomic spheres and the net moment, but the run that gives the ground state's energy is spin-polarised, which the real crystal may not be. Its spin density's absolute value adds up to 0.09 μB per atom. Other results here may be for a state without spin."]}, "run_times": {"this_property": ["r²SCAN+rVV10 single point, 10 runs (12 atoms, 360 k-points): 12 s to 1.9 min each on 16 vCPUs, summing to 6.5 min.", "r²SCAN+rVV10 single point, 2 runs (12 atoms, 36 k-points, cell with vacuum): 98 s to 2.1 min each on 4 vCPUs (Intel Xeon).", "r²SCAN+rVV10 single point, 2 runs (12 atoms, 36 k-points, spin-polarised, cell with vacuum): 61 to 63 s each on 16 vCPUs (AMD EPYC).", "r²SCAN+rVV10 relaxation in a fixed cell, 3 runs (12 atoms, 36 k-points, cell with vacuum, 4 steps): 46 to 67 s each on 16 vCPUs, summing to 2.8 min.", "r²SCAN+rVV10 single point with band energies (12 atoms, 36 k-points, bands at 51 k-points, cell with vacuum): 30 s on 16 vCPUs (AMD EPYC).", "Together these used 3.4 vCPU-hours."]}}